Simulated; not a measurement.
{"formula": "NaMn7O12", "space_group": "Im-3", "property": "magnetic moments under pressure", "method": {"name": "r²SCAN+U (U = 1.7 eV on Mn), from cells of slightly less and more volume with the shape and atoms relaxed, at 0 K", "program": "dft", "known_error": "In our tests of r²SCAN on three strongly magnetic metals, the net moment's fall with pressure was within 12% of the measured one in two of them, but three times too small in YFe₂, and in 29 crystals whose d ln m/d ln V was 1 or more, another meta-GGA found no magnetic order in half, and typically differed by a factor of two in the rest."}, "notes": ["The remaining notes are on the crystal's structure and ground state.", "The measured crystal that matches it was made under high pressure, and may be only metastable at normal pressure.", "r²SCAN+U can choose the wrong magnetic order, or give one to a crystal that really has none."], "caution": "The crystal's structure or ground state is in some doubt; see the notes after the results.", "structure": {"cell": {"a": 7.323}, "sites": [["Na", "2a", 0, 0, 0], ["Mn", "6b", 0, 0.5, 0.5], ["Mn", "8c", 0.25, 0.25, 0.25], ["O", "24g", 0, 0.1832, 0.3117]], "relaxed_in": "r²SCAN+U (U = 1.7 eV on Mn)", "starting_structure": "a measured one from the Crystallography Open Database"}, "values": {"log_moment_slope_with_log_volume": 0.4, "hydrostatic_bulk_modulus_GPa": 201}, "ground_state": {"method": "r²SCAN+U", "program": "dft", "energy_above_hull_meV_per_atom": 9, "magnetic_order": "ferromagnetic", "kind_of_order_is_decided_in_this_method": false}, "notes_on_the_results": {"notes": ["With 2% less and more volume (steps of 0.02 in ln V), and the shape and atoms relaxed, in the same magnetic order, the pressure changes by +4.22 and −3.81 GPa, which is a bulk modulus of 201 GPa.", "The integral of the spin density's size, which is 1.41 μB per atom, changes by −0.76% when squeezed and by +0.82% when stretched, so d ln m/d ln V is 0.40. The net moment doesn't change.", "The remaining notes are on the crystal's structure and ground state.", "The Mn ions lie on a symmetry axis and, by a rough count from the net moment, may have their d level partly filled, and no run started from a Jahn–Teller distortion that alternates from ion to ion. So r²SCAN+U could have missed a gap that needs such a distortion, or an order of the orbitals or charges.", "The ground state's Fermi level lies about 0.6 eV above a gap of about 0.5 eV, with 2 electrons between them for every 20 atoms.", "The crystal comes out as a metal with its U, which suits insulators: a U favours moments, and an order of charges or orbitals that would open a gap can be missed."]}, "run_times": {"this_property": ["r²SCAN+U relaxation in a fixed cell, 3 runs (20 atoms, 8×8×8 k-mesh, spin-polarised): from 21 s (3 steps) to 26 s (2 steps) on 16 vCPUs (AMD EPYC), summing to 72 s."]}}